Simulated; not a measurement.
{"formula": "GdV6Sn6", "space_group": "P6/mmm", "property": "Raman spectrum", "method": {"name": "harmonic modes at Γ, from force constants by displacements in r²SCAN", "program": "The DFT code, with our own scripts for the modes and their symmetries", "known_error": "In our tests on 8 metals, half of 23 measured Raman lines were met within 2.1%, but three were 13 to 15% off."}, "notes": ["The lines' areas aren't calculated.", "The magnetic order has less symmetry than the atoms, and the modes are averaged over its domains, so any splitting that it causes is left out.", "Scattering by magnons is left out.", "The k-points can move a metal's low modes far: in our tests a denser mesh raised one by half in one metal, and made a large imaginary one real in another.", "The values leave out spin–orbit coupling.", "The remaining notes are on the crystal's structure and ground state.", "r²SCAN can give a metal moments that are too large, or that the real one lacks, and can choose the wrong order.", "r²SCAN's large moments on V made several metals' volumes over 5% too large in our tests."], "caution": "Some of these results are doubtful; see the notes after them.", "values": {"lines_allowed_by_symmetry": 8, "strongest_line_cm-1": null, "strongest_line_percent_of_area": null, "strongest_line_efficiency_1e-9_per_cm_per_sr": null, "total_efficiency_1e-9_per_cm_per_sr": null, "lines": [{"frequency_cm-1": 91, "symmetry": "E1g", "kinetic_energy_and_motion": "Sn 71%, V 29%"}, {"frequency_cm-1": 120, "symmetry": "E2g", "kinetic_energy_and_motion": "Sn 95%"}, {"frequency_cm-1": 139, "symmetry": "A1g", "kinetic_energy_and_motion": "Sn 100%"}, {"frequency_cm-1": 141, "symmetry": "E2g", "kinetic_energy_and_motion": "Sn 98%"}, {"frequency_cm-1": 176, "symmetry": "E1g", "kinetic_energy_and_motion": "V 90%"}, {"frequency_cm-1": 213, "symmetry": "E1g", "kinetic_energy_and_motion": "V 82%, Sn 18%"}, {"frequency_cm-1": 234, "symmetry": "A1g", "kinetic_energy_and_motion": "V 100%"}, {"frequency_cm-1": 282, "symmetry": "E2g", "kinetic_energy_and_motion": "V 93%"}], "optical_modes_by_where_symmetry_allows_them": {"Raman": "2A1g + 3E1g + 3E2g", "infrared": "4A2u + 5E1u", "neither Raman nor infrared": "3B1g + B1u + B2g + B2u + E2u"}}, "structure": {"cell": {"a": 5.578, "c": 9.249}, "sites": [["Gd", "1a", 0, 0, 0], ["V", "6i", 0.5, 0, 0.2479], ["Sn", "2c", "1/3", "2/3", 0], ["Sn", "2d", "1/3", "2/3", 0.5], ["Sn", "2e", 0, 0, 0.3356]], "relaxed_in": "r²SCAN", "starting_structure": "a calculated one from the Open Quantum Materials Database"}, "ground_state": {"method": "r²SCAN", "program": "dft", "energy_above_hull_meV_per_atom": 0, "magnetic_order": "ferrimagnetic"}, "notes_on_the_results": {"notes": ["In r²SCAN the crystal has no gap, so any laser would be in resonance.", "A separate calculation of its harmonic spectrum, by frozen waves, found no imaginary mode at its own wavevectors.", "The remaining notes are on the crystal's structure and ground state.", "In its magnetic order, a distortion strains the crystal by up to 0.6%, which is averaged out in the structure that is given."]}, "run_times": {"this_property": ["r²SCAN finite-difference Γ-point phonons with their ground state (13 atoms, 360 k-points, spin-polarised): 30 min on 16 vCPUs (Intel Xeon)."]}}